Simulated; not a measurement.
{"formula": "Sr2HfO4", "space_group": "I4/mmm", "property": "phonon spectrum", "method": {"name": "harmonic phonons by finite displacements in r²SCAN", "program": "Our DFT code for the forces and phonopy 4.13 for the interpolation, with our own scripts for the force constants and sums", "known_error": "In our tests of r²SCAN, 11 of 136 crystals with a measured structure had an imaginary mode, and in 7 crystals whose lowest mode was at 20i to 73i cm⁻¹, VASP's lay within 9 cm⁻¹ of it."}, "notes": ["The force constants are from frozen waves at 10 distinct wavevectors, on a superlattice that is at least 11 Å across.", "The LO–TO splitting is from Born charges and ε∞ found by perturbation theory in our DFT code with r²SCAN.", "The optical frequencies at Γ are without the shift of the longitudinal modes.", "The zone's boundary is listed only where a wave doubles the cell.", "The dispersion's lines are in the reciprocal axes of the conventional cell, and run from Γ up to the wave that doubles the primitive cell. A point with * is interpolated, which is least sure for the lowest branches, and can make a real mode imaginary. At ζ = 0 the longitudinal modes have their shift for that direction.", "A negative frequency is an imaginary one.", "Wavevectors q are in the reciprocal axes of the conventional cell.", "The values leave out spin–orbit coupling.", "The remaining notes are on the crystal's structure and ground state.", "The gap in r²SCAN is typically 20 to 30% too narrow, by our tests."], "caution": "Some of these results are doubtful; see the notes after them.", "values": {"has_imaginary_modes": true, "most_imaginary_frequency_cm-1": -116, "most_imaginary_at": "q = (1/2, 1/2, 0)", "highest_frequency_cm-1": 867, "optical_frequencies_at_gamma_cm-1": [60, 60, 77, 77, 153, 153, 163, 205, 205, 205, 230, 233, 233, 284, 489, 602, 615, 615], "highest_longitudinal_frequency_at_gamma_cm-1": 735, "frequencies_at_zone_boundary_cm-1": {"q = (1/2, 1/2, 0)": [-116, -101, -52, 30, 60, 110, 119, 159, 162, 170, 177, 206, 286, 315, 352, 368, 408, 476, 536, 680, 867], "q = (1/2, 0, 1/2)": [41, 66, 76, 86, 98, 114, 124, 162, 179, 188, 204, 218, 220, 277, 289, 360, 382, 503, 552, 606, 822], "q = (0, 0, 1)": [50, 50, 66, 66, 82, 82, 117, 168, 175, 190, 190, 194, 194, 207, 207, 228, 395, 574, 615, 615, 665]}, "dispersion_cm-1": {"(ζ, 0, 0)": {"ζ = 0": [0, 0, 0, 60, 77, 77, 132, 153, 156, 163, 205, 205, 230, 233, 233, 284, 373, 489, 602, 615, 735], "ζ = 1/4*": [54, 56, 70, 80, 80, 109, 128, 137, 164, 182, 185, 223, 232, 241, 271, 330, 375, 488, 577, 616, 790], "ζ = 1/2": [-13, 78, 81, 83, 98, 120, 125, 148, 179, 179, 206, 218, 239, 277, 283, 368, 378, 497, 556, 606, 822], "ζ = 7/12*": [-23, 73, 81, 81, 97, 119, 131, 147, 178, 188, 201, 209, 235, 273, 284, 353, 385, 507, 554, 609, 817], "ζ = 3/4*": [59, 67, 72, 74, 94, 100, 136, 145, 171, 176, 196, 200, 217, 241, 273, 299, 392, 536, 563, 618, 772], "ζ = 1": [50, 50, 66, 66, 82, 82, 117, 168, 175, 190, 190, 194, 194, 207, 207, 228, 395, 574, 615, 615, 665]}, "(ζ, ζ, 0)": {"ζ = 0": [0, 0, 0, 60, 77, 77, 132, 153, 156, 163, 205, 205, 230, 233, 233, 284, 373, 489, 602, 615, 735], "ζ = 1/8*": [41, 44, 74, 75, 75, 79, 128, 151, 158, 182, 186, 213, 218, 223, 286, 301, 379, 488, 585, 626, 765], "ζ = 1/4": [38, 48, 64, 86, 95, 120, 121, 135, 136, 161, 203, 205, 242, 270, 328, 330, 390, 484, 560, 652, 817], "ζ = 3/8*": [-72, -39, -37, 50, 75, 99, 116, 150, 154, 166, 184, 209, 273, 305, 346, 358, 403, 479, 542, 673, 855], "ζ = 1/2": [-116, -101, -52, 30, 60, 110, 119, 159, 162, 170, 177, 206, 286, 315, 352, 368, 408, 476, 536, 680, 867]}, "(0, 0, ζ)": {"ζ = 0": [0, 0, 0, 60, 60, 77, 77, 153, 153, 176, 205, 205, 205, 230, 233, 233, 395, 602, 615, 615, 654], "ζ = 1/4*": [20, 20, 40, 63, 63, 76, 76, 156, 156, 173, 203, 205, 205, 230, 230, 230, 395, 597, 615, 615, 656], "ζ = 1/2": [35, 35, 70, 70, 74, 74, 77, 164, 164, 167, 197, 204, 204, 222, 222, 229, 395, 587, 615, 615, 661], "ζ = 3/4*": [46, 46, 68, 68, 79, 79, 106, 163, 177, 177, 186, 203, 203, 212, 212, 229, 395, 577, 615, 615, 664], "ζ = 1": [50, 50, 66, 66, 82, 82, 117, 168, 175, 190, 190, 194, 194, 207, 207, 228, 395, 574, 615, 615, 665]}}, "density_of_states": {"bin_width_cm-1": 50, "percent_of_modes": [3, 16, 15, 15, 9, 7, 4, 7, 0, 3, 4, 3, 3, 2, 0, 1, 3, 1], "percent_imaginary": 3.6}, "mean_frequency_cm-1": null, "zero_point_energy_meV_per_atom": null, "vibrational_entropy_J_per_K_mol_atoms": null, "isochoric_heat_capacity_J_per_K_mol_atoms": null}, "structure": {"cell": {"a": 4.09, "c": 12.745}, "sites": [["Sr", "4e", 0, 0, 0.3526], ["Hf", "2a", 0, 0, 0], ["O", "4c", 0, 0.5, 0], ["O", "4e", 0, 0, 0.1643]], "relaxed_in": "r²SCAN", "starting_structure": "a calculated one from the Materials Project"}, "ground_state": {"method": "r²SCAN", "program": "our DFT code", "energy_above_hull_meV_per_atom": 25, "magnetic_order": "none"}, "notes_on_the_results": {"notes": ["There are imaginary modes at 5 of the 10 wavevectors that were calculated. The lowest calculated mode is 116i cm⁻¹ at q = (1/2, 1/2, 0). It has 86% of its kinetic energy on O and 14% on Sr. O moves furthest. So the crystal would distort at 0 K, unless zero-point motion prevents it. Heat can make such a structure stable, which harmonic phonons can't show.", "The sums over the modes don't count as values, since they need every mode to be real. With every imaginary mode, which is 3.6% of all, taken as a real one of the same size, the sums over the zone give a mean frequency of 262 cm⁻¹, a zero-point energy of 48.7 meV per atom, and at 298 K an entropy of 29.3 and a heat capacity of 21.1 J/(K·mol of atoms). The lowest gap in the spectrum runs from 408 to 476 cm⁻¹.", "The remaining notes are on the crystal's structure and ground state.", "Another structure of this formula, one from the Materials Project in space group P4_2/ncm, lies 13 meV per atom below the crystal."]}, "run_times": {"this_property": ["Our DFT code, r²SCAN single point, 25 runs: from 6 s (7 atoms, 128 k-points) to 26 s (14 atoms, 64 k-points) on 4 vCPUs (AMD EPYC), summing to 7.6 min.", "Our DFT code, r²SCAN single point, 24 runs (28 atoms, 32 k-points): 8 to 22 s each on 16 vCPUs (AMD EPYC), summing to 6.5 min.", "Our DFT code, r²SCAN DFPT permittivity and Born charges with their ground state (7 atoms, 100 k-points, further k-points of its own for the field's response): 16 s on 4 vCPUs (AMD EPYC).", "phonopy, phonon spectrum and thermal properties from given force constants (7 atoms): 3 s on 4 vCPUs (AMD EPYC).", "phonopy, phonon density of states from given force constants (7 atoms): 3 s on 4 vCPUs (AMD EPYC).", "phonopy, phonon dispersion from given force constants (7 atoms): 2 s on 4 vCPUs (AMD EPYC).", "Together these used 2.3 vCPU-hours."]}}